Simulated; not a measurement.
{"material": "amorphous SiO₂/largely crystalline HfO₂ with an oxide layer of 50% Ba and 50% Pa", "family": "dipole layers between amorphous silica and largely crystalline hafnia", "design": {"dopant": "Ba", "codopant": "Pa", "share": 50}, "added_cations_1e14_per_cm2": {"Ba": 3.63, "Pa": 3.63}, "method": "Learned potentials made this structure. NEP89 quenched the two films, and PET-MAD relaxed them, and then, with every mass set to 25 u, melted the middle of the stack at 5000 K, held it at 3200 K for 4.5 ps, cooled it to 1400 K in 9 ps and then to 100 K, and relaxed it. r²SCAN at 500 eV (PAW, Γ point, dipole correction) then relaxed it for up to 12 steps, towards 0.12 eV/Å. Atoms tagged 0 stayed where the potentials put them, and those tagged 2 moved as one body. The undoped stacks' and crystalline oxides' values were calculated beforehand in the DFT code, with the same PAW files. A threshold shift is the vacuum step of a blank, which is the same stack with a layer of HfO₂, less this stack's.", "check_against_measurements": "This method missed its check: for six elements, differences between mean shifts were 0.32 V off, where 0.25 was allowed and predicting no change gives 0.44. That supports a large change's direction, and not its size. The other quantities are unchecked. No measured shift was compared for Ba. No measured shift was compared for Pa.", "limits": "There is no silicon channel, gate metal or fixed charge, and the layer was put at the interface by hand. The potentials have no explicit long-range electrostatics. PET-MAD's energies favour large dipoles more than r²SCAN's do, so it probably exaggerates differences between layers. The slab's free faces can set its gap. The melt's height is fixed by an assumed volume for each oxide, which the added thickness mostly repeats.", "note": "This is one small glass. Its step scatters from glass to glass by 0.6 to 1.2 V, depending on the layer, so only the mean of many is a prediction. A state's shares are as the DFT code divides it among the atoms, and another division would give other shares.", "zero_of_the_shifts": "The blank only adds HfO₂ to HfO₂, which should shift nothing, yet its vacuum step lies 0.26 ± 0.05 V from that of the stack with no layer, for an unknown cause. So the zero of these shifts is unsure by about that much, and those from the blank were mostly more negative than the measured ones.", "threshold_shift_of_all_cells_V": {"mean": -0.665, "standard_error": 0.073, "cells": 128, "mean_from_the_stack_with_no_layer": -0.401}, "r2SCAN": {"vacuum_step_hafnia_less_silica_eV": -1.005, "slab_gap_eV": 2.666, "highest_filled_state_shares": {"Si": 0.0, "O": 0.94, "Hf": 0.04, "Pa": 0.01, "Ba": 0.01}, "lowest_empty_state_shares": {"Si": 0.0, "O": 0.11, "Hf": 0.02, "Pa": 0.87, "Ba": 0.0}, "threshold_shift_V": -0.827, "largest_force_left_eV_per_angstrom": 0.1, "dopants": {"Ba": {"effective_coordination_number": 6.11, "oxygen_bond_angstrom": 2.734, "share_of_its_oxygens_on_Si": 0.4, "share_of_its_oxygens_on_Hf": 0.68}, "Pa": {"effective_coordination_number": 5.64, "oxygen_bond_angstrom": 2.202, "share_of_its_oxygens_on_Si": 0.23, "share_of_its_oxygens_on_Hf": 0.86}}, "Si_O_Si_bridges": 43, "oxygens_on_one_Si": 11, "O_O_bonds": 0}, "structure_from_the_learned_potentials": {"cell_angstrom": [10.5, 10.5, 30.0], "elements": "Si O O O O Si O Si O O O O O O O O Si O O O O Si Si O Si Si Si Si O O O O O O O O O Si O O O Si Si O O O Si O Si Si Si Si O O Si O O O O O O O Si Si O O Si Si O Si O O Hf O O O Hf O O Hf O Hf Hf Hf O O O Hf Hf Hf O O O O O O O O O O O Hf O Hf Hf O O O Hf Hf O Hf O Hf O O O O O Hf Hf O O O O O Hf O O O O Hf Hf O Hf O O O O O O O Hf Hf O O Pa O O O Pa O O Pa Ba Ba Ba O Ba Pa O O O O O O", "tags": "1111100110011010000000000111011101111111110010011001101101101011000000012121111111212112121212121221222211211111112122222122211122122111222212221111111111111111111111", "positions_angstrom": [[3.688, 0.146, 12.071], [5.576, 3.417, 10.713], [3.661, 1.041, 18.703], [4.883, 1.233, 12.267], [3.888, 10.333, 10.469], [8.188, 0.898, 6.929], [1.486, 5.811, 5.28], [5.22, 2.798, 12.177], [0.753, 7.917, 10.929], [5.612, 6.841, 7.276], [10.018, 4.666, 8.539], [8.113, 3.359, 9.772], [0.968, 10.298, 17.263], [2.063, 1.444, 7.9], [9.018, 9.146, 10.354], [3.98, 1.221, 5.951], [5.26, 0.381, 6.522], [0.76, 6.857, 7.595], [5.217, 0.581, 8.122], [10.128, 4.132, 6.033], [8.543, 2.496, 7.255], [6.962, 6.324, 8.075], [1.515, 7.2, 6.189], [6.756, 0.891, 6.117], [4.861, 9.972, 9.231], [1.581, 6.56, 11.239], [9.344, 2.406, 10.405], [0.978, 0.277, 13.437], [9.312, 0.175, 5.954], [3.028, 6.766, 11.826], [7.85, 3.326, 15.007], [1.64, 9.742, 14.436], [3.102, 7.544, 6.403], [4.044, 9.395, 13.046], [6.58, 2.882, 13.052], [2.227, 0.783, 12.45], [6.304, 9.409, 9.889], [0.066, 4.305, 12.575], [1.114, 10.3, 10.177], [10.333, 1.78, 9.233], [6.546, 5.536, 9.461], [7.533, 4.196, 13.5], [1.259, 4.335, 5.993], [4.125, 8.691, 8.538], [1.616, 5.715, 9.837], [7.865, 5.227, 7.209], [2.407, 1.551, 6.27], [10.416, 9.945, 12.459], [2.091, 5.792, 15.808], [0.943, 5.465, 8.416], [9.067, 4.085, 7.288], [7.822, 9.17, 9.25], [8.374, 6.993, 15.926], [0.387, 9.993, 7.819], [0.042, 9.333, 10.948], [3.965, 3.614, 12.806], [1.448, 0.438, 5.574], [8.653, 1.339, 11.332], [7.364, 4.924, 11.875], [7.754, 7.709, 8.508], [10.278, 3.435, 11.265], [8.077, 10.421, 8.274], [6.966, 4.272, 10.439], [2.778, 3.475, 13.923], [0.643, 8.482, 5.636], [5.111, 9.277, 6.197], [0.287, 9.986, 6.196], [4.492, 8.036, 7.081], [2.027, 2.975, 5.536], [0.948, 0.635, 8.82], [1.867, 4.512, 7.496], [1.28, 3.575, 13.379], [8.56, 9.778, 23.182], [9.38, 3.32, 17.326], [4.679, 9.771, 24.668], [5.712, 6.756, 17.508], [2.379, 3.288, 19.208], [4.827, 7.381, 14.968], [6.027, 2.33, 20.774], [7.079, 6.157, 18.85], [9.423, 1.026, 18.959], [5.271, 8.228, 20.608], [0.725, 1.017, 24.279], [3.234, 8.737, 14.872], [7.445, 1.029, 22.898], [8.77, 2.561, 21.062], [3.111, 5.841, 17.085], [5.977, 1.024, 24.292], [7.554, 1.104, 20.091], [3.317, 6.262, 23.188], [5.874, 6.221, 20.534], [1.87, 9.764, 24.706], [7.037, 4.663, 17.115], [4.679, 6.266, 24.669], [1.594, 7.821, 18.628], [1.872, 6.262, 24.706], [8.86, 6.077, 21.044], [7.124, 6.278, 24.72], [1.874, 2.763, 24.705], [3.578, 9.874, 16.543], [4.729, 4.522, 22.704], [0.727, 8.015, 24.283], [4.725, 1.019, 22.707], [0.726, 4.515, 24.282], [3.841, 1.559, 16.505], [5.677, 1.027, 15.831], [4.682, 2.774, 24.661], [2.977, 2.155, 14.829], [6.935, 2.436, 16.618], [2.462, 9.598, 18.491], [6.585, 5.351, 14.22], [4.479, 0.956, 20.582], [3.053, 4.838, 14.819], [2.919, 6.425, 19.147], [9.972, 1.029, 22.695], [9.11, 5.908, 18.451], [9.977, 8.023, 22.699], [4.73, 8.014, 22.71], [9.93, 9.778, 24.653], [5.976, 4.524, 24.294], [8.562, 6.278, 23.188], [3.673, 9.703, 21.105], [7.447, 8.026, 22.902], [7.125, 2.776, 24.714], [7.122, 9.776, 24.711], [8.452, 0.872, 16.234], [5.341, 4.246, 20.704], [8.778, 10.174, 21.051], [2.198, 1.014, 22.891], [9.931, 6.272, 24.661], [1.924, 2.486, 17.42], [8.56, 2.779, 23.183], [3.315, 9.765, 23.189], [6.068, 10.192, 20.386], [10.476, 0.952, 20.67], [3.482, 2.774, 20.995], [9.974, 4.526, 22.698], [2.203, 8.013, 22.898], [7.447, 4.531, 22.903], [2.199, 4.514, 22.892], [4.12, 8.266, 18.965], [9.933, 2.774, 24.655], [5.978, 8.022, 24.296], [3.315, 2.766, 23.184], [4.077, 4.509, 19.168], [1.365, 5.033, 19.362], [10.384, 1.448, 16.758], [0.773, 2.743, 20.282], [4.938, 3.306, 16.596], [1.297, 10.21, 20.016], [5.218, 5.499, 15.951], [3.396, 6.496, 21.051], [1.982, 7.249, 15.192], [9.529, 4.407, 20.09], [6.4, 9.301, 17.136], [8.043, 0.594, 13.507], [5.323, 7.031, 12.164], [7.118, 8.085, 19.379], [9.859, 8.158, 19.881], [9.044, 5.207, 16.199], [6.798, 1.422, 18.319], [0.063, 1.25, 14.353], [9.222, 4.481, 13.502], [7.294, 4.303, 19.758], [0.57, 5.782, 12.247], [0.7, 5.066, 16.046]]}, "structure_after_r2SCAN": {"cell_angstrom": [10.5, 10.5, 30.0], "elements": "Si O O O O Si O Si O O O O O O O O Si O O O O Si Si O Si Si Si Si O O O O O O O O O Si O O O Si Si O O O Si O Si Si Si Si O O Si O O O O O O O Si Si O O Si Si O Si O O Hf O O O Hf O O Hf O Hf Hf Hf O O O Hf Hf Hf O O O O O O O O O O O Hf O Hf Hf O O O Hf Hf O Hf O Hf O O O O O Hf Hf O O O O O Hf O O O O Hf Hf O Hf O O O O O O O Hf Hf O O Pa O O O Pa O O Pa Ba Ba Ba O Ba Pa O O O O O O", "tags": "1111100110011010000000000111011101111111110010011001101101101011000000012121111111212112121212121221222211211111112122222122211122122111222212221111111111111111111111", "positions_angstrom": [[3.832, 0.106, 12.068], [5.711, 3.341, 10.619], [4.16, 1.114, 18.535], [5.021, 1.207, 12.216], [3.905, 10.337, 10.46], [8.188, 0.898, 6.929], [1.486, 5.811, 5.28], [5.296, 2.779, 12.082], [0.653, 7.854, 10.878], [5.612, 6.841, 7.276], [10.018, 4.666, 8.539], [8.214, 3.374, 9.713], [1.4, 10.309, 17.268], [2.063, 1.444, 7.9], [8.987, 9.194, 10.381], [3.98, 1.221, 5.951], [5.26, 0.381, 6.522], [0.76, 6.857, 7.595], [5.217, 0.581, 8.122], [10.128, 4.132, 6.033], [8.543, 2.496, 7.255], [6.962, 6.324, 8.075], [1.515, 7.2, 6.189], [6.756, 0.891, 6.117], [4.861, 9.972, 9.231], [1.692, 6.636, 11.17], [9.473, 2.517, 10.405], [1.13, 0.135, 13.411], [9.312, 0.175, 5.954], [3.156, 7.026, 11.606], [8.125, 3.24, 14.809], [1.802, 9.532, 14.331], [3.102, 7.544, 6.403], [4.292, 9.382, 13.04], [6.566, 2.971, 13.061], [2.354, 0.68, 12.435], [6.304, 9.402, 9.889], [0.267, 4.354, 12.536], [1.11, 10.279, 10.165], [10.374, 1.803, 9.23], [6.58, 5.539, 9.465], [7.697, 4.178, 13.407], [1.259, 4.335, 5.993], [4.125, 8.691, 8.538], [1.65, 5.716, 9.82], [7.865, 5.227, 7.209], [2.407, 1.551, 6.27], [10.48, 9.902, 12.458], [2.371, 5.684, 15.724], [0.943, 5.465, 8.416], [9.067, 4.085, 7.288], [7.817, 9.173, 9.248], [8.226, 6.834, 16.41], [0.387, 9.993, 7.819], [0.039, 9.316, 10.933], [3.966, 3.585, 12.537], [1.448, 0.438, 5.574], [8.824, 1.542, 11.451], [7.486, 4.882, 11.815], [7.754, 7.709, 8.508], [10.432, 3.606, 11.162], [8.077, 10.421, 8.274], [7.051, 4.251, 10.38], [2.927, 3.426, 13.789], [0.643, 8.482, 5.636], [5.111, 9.277, 6.197], [0.287, 9.986, 6.196], [4.492, 8.036, 7.081], [2.027, 2.975, 5.536], [0.948, 0.635, 8.82], [1.867, 4.512, 7.496], [1.381, 3.485, 13.356], [9.179, 9.889, 22.995], [9.614, 3.197, 17.005], [5.298, 9.882, 24.481], [5.773, 6.507, 17.688], [2.96, 3.387, 19.024], [5.088, 7.332, 14.999], [6.637, 2.461, 20.672], [7.647, 6.238, 18.577], [9.919, 1.078, 18.793], [5.897, 8.342, 20.46], [1.344, 1.128, 24.092], [3.482, 8.698, 14.841], [8.063, 1.14, 22.711], [9.381, 2.663, 20.883], [3.396, 5.555, 16.984], [6.595, 1.135, 24.105], [8.116, 1.179, 19.998], [3.936, 6.373, 23.0], [6.542, 6.364, 20.374], [2.489, 9.875, 24.519], [7.37, 4.526, 16.999], [5.298, 6.377, 24.482], [2.284, 7.844, 18.454], [2.49, 6.372, 24.519], [9.521, 6.265, 20.849], [7.743, 6.389, 24.533], [2.493, 2.874, 24.518], [3.918, 9.904, 16.403], [5.348, 4.632, 22.517], [1.346, 8.126, 24.096], [5.344, 1.13, 22.52], [1.345, 4.625, 24.095], [4.176, 1.567, 16.349], [6.057, 1.01, 15.714], [5.301, 2.884, 24.474], [3.274, 2.118, 14.662], [7.342, 2.346, 16.569], [3.026, 9.675, 18.469], [6.909, 5.386, 14.222], [5.092, 1.081, 20.38], [3.287, 4.794, 14.649], [3.707, 6.509, 18.92], [10.591, 1.14, 22.508], [9.704, 5.74, 18.208], [10.595, 8.134, 22.512], [5.348, 8.125, 22.523], [10.548, 9.889, 24.466], [6.595, 4.635, 24.107], [9.181, 6.388, 23.0], [4.224, 9.85, 20.886], [8.066, 8.137, 22.715], [7.744, 2.886, 24.527], [7.741, 9.886, 24.524], [8.775, 0.776, 16.192], [6.026, 4.386, 20.55], [9.388, 10.247, 20.876], [2.817, 1.125, 22.704], [10.549, 6.383, 24.474], [2.381, 2.525, 17.27], [9.179, 2.889, 22.996], [3.934, 9.876, 23.002], [6.696, 10.256, 20.408], [11.035, 1.042, 20.515], [4.003, 2.795, 20.826], [10.593, 4.637, 22.511], [2.822, 8.124, 22.71], [8.066, 4.642, 22.716], [2.818, 4.625, 22.705], [4.757, 8.474, 18.806], [10.552, 2.885, 24.468], [6.597, 8.132, 24.109], [3.934, 2.877, 22.997], [4.701, 4.508, 19.063], [1.988, 5.134, 19.317], [10.753, 1.37, 16.684], [1.3, 2.807, 19.991], [5.284, 3.278, 16.429], [1.773, 10.196, 19.948], [5.528, 5.422, 15.944], [4.053, 6.623, 20.84], [2.297, 7.186, 15.244], [10.218, 4.567, 20.024], [6.71, 9.222, 16.902], [8.133, 0.669, 13.538], [5.455, 6.987, 12.102], [7.67, 8.173, 19.066], [10.413, 8.289, 19.494], [9.274, 5.095, 16.013], [7.129, 1.406, 18.298], [0.327, 1.142, 14.383], [9.395, 4.615, 13.413], [7.931, 4.458, 19.631], [0.927, 5.794, 12.339], [0.901, 5.074, 15.873]]}, "run_times": ["melt and quench of 2 cells with the learned potential PET-MAD, 64 runs (166 atoms): 2,533 to 7,048 s each on 4 vCPUs (AMD EPYC, Intel Xeon).", "r²SCAN relaxation, 128 runs (166 atoms): 292 to 1,799 s each on 16 vCPUs (AMD EPYC, Intel Xeon).", "HSE06 single point, 4 runs (166 atoms): 450 to 884 s each on 16 vCPUs (AMD EPYC, Intel Xeon)."]}